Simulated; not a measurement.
{"formula": "Sn4BiSb3", "space_group": "Pm-3m", "property": "plasma frequency and Fermi velocity", "method": {"name": "r²SCAN+rVV10", "program": "The DFT code and BoltzTraP2 26.3.1", "known_error": "In our tests on 28 metals, its plasma frequencies missed the measured ones by 13% in the median and were mostly too high, most of all in the magnets Fe and FeSn, at 1.7 and 2.6 times the measured."}, "notes": ["BoltzTraP2 interpolated the bands from 4048 irreducible k-points. The sums over the Fermi surface are at 300 K, without spin–orbit coupling. The plasma frequency is Drude's, unscreened. All electrons are taken to have one mean free path λ, which isn't calculated. Correlations that make electrons heavier are left out."], "structure": {"cell": {"a": 6.151}, "sites": [["Sn", "1a", 0, 0, 0], ["Sn", "3c", 0, 0.5, 0.5], ["Bi", "1b", 0.5, 0.5, 0.5], ["Sb", "3d", 0.5, 0, 0]], "relaxed_in": "r²SCAN+rVV10", "starting_structure": "a calculated one from the Alexandria database"}, "values": {"plasma_frequency_eV": 8.58, "rms_fermi_velocity_1e5_m_per_s": 13.9, "resistivity_times_mean_free_path_1e-16_ohm_m2": 9.89}, "ground_state": {"method": "r²SCAN+rVV10", "program": "dft", "energy_above_hull_meV_per_atom": 28, "magnetic_order": "none"}, "notes_on_the_results": {"notes": ["On their own k-mesh, these sums have 0.42 states per eV and atom at the Fermi level."]}, "run_times": {"this_property": ["r²SCAN+rVV10 single point with band energies, 2 runs (8 atoms, 256 k-points): 10 s (bands at 28 k-points) and 12 s (bands at 56 k-points) on 4 vCPUs (AMD EPYC).", "r²SCAN+rVV10 single point with band energies, 12 runs (8 atoms, 256 k-points): from 9 s (bands at 110 k-points) to 44 s (bands at 2,024 k-points) on 16 vCPUs (AMD EPYC), summing to 3.8 min.", "BoltzTraP2, band interpolation and Boltzmann transport, 6 runs (8 atoms): from 13 s (8 bands, 28 irreducible k-points) to 49 s (12 bands, 1,496 irreducible k-points) on 4 vCPUs (AMD EPYC), summing to 2.2 min.", "BoltzTraP2, band interpolation and Boltzmann transport (8 atoms, 12 bands, 4,048 irreducible k-points): 3.8 min on 32 vCPUs (Intel Xeon).", "Together these used 3.2 vCPU-hours."]}}